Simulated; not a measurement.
{"formula": "BaEu2Si3O10", "space_group": "P2_1/m", "property": "Mössbauer parameters", "of": {"nucleus": "151Eu"}, "method": {"name": "r²SCAN", "program": "dft", "known_error": "In our tests its isomer shifts missed 26 measured ones by 1.3 mm/s on average, of a range of 14."}, "notes": ["The parameters are for atoms at rest. Velocities are for the γ ray of 21.54 keV. The coupling is eQVzz, for the ground level's tabulated quadrupole moment Q of +903 mb (Stone, IAEA, INDC(NDS)-0833, 2021).", "The isomer shift is against EuF₃, from the density at the nucleus by a straight line that is fitted to the measured shifts of 26 sites. It spreads the shifts of Eu(II) about half as widely again as they are measured. For Eu(III) it has held only in oxides and a fluoride. Beside Cl and Br, r²SCAN left that ion partly divalent, and its shift 4 mm/s too low. We haven't compared this nucleus's calculated couplings with measured ones.", "Spin–orbit coupling is left out, which can move the gradients at and beside Eu. In our tests it moved some heavy elements' by next to nothing, and Bi's in Bi₂Se₃ by over half.", "The gradients are those of the magnetic state, whose order, uneven filling of the orbitals or slight distortion can give a site a gradient or an asymmetry that the structure's symmetry forbids.", "The line was fitted to shifts from −13.6 to +0.8 mm/s, so one outside that range may be further off.", "The remaining notes are on the crystal's structure and ground state.", "r²SCAN puts Eu's filled 4f levels too high, which narrows the gap of a compound of divalent Eu or closes it, and its volume can be 5% too small. It also binds trivalent Eu too weakly, by about 0.6 eV for each Eu atom beyond its usual error, in our test against measurement.", "Beside the open 4f shell of trivalent Ce, Eu or Yb, the gap in r²SCAN usually opens at the 4f levels, and was 4 to 8 times too narrow in our tests on five oxides.", "r²SCAN can choose the wrong magnetic order, or give one to a crystal that really has none."], "caution": "The crystal's structure or ground state is in some doubt; see the notes after the results.", "values": {"sites": {"Eu": {"isomer_shift_mm_per_s": 2.1, "quadrupole_coupling_mm_per_s": null}}}, "structure": {"cell": {"a": 5.51, "b": 12.16, "c": 6.94, "beta": 106.08}, "sites": [["Ba", "2e", 0.2336, 0.25, 0.4886], ["Eu", "4f", 0.1667, 0.5963, 0.1849], ["Si", "2e", 0.4109, 0.25, 0.0159], ["Si", "4f", 0.3051, 0.5637, 0.7108], ["O", "2e", 0.1238, 0.25, 0.8738], ["O", "2e", 0.6146, 0.25, 0.8877], ["O", "4f", 0.1054, 0.5559, 0.8467], ["O", "4f", 0.1702, 0.6262, 0.5038], ["O", "4f", 0.4185, 0.0549, 0.6825], ["O", "4f", 0.4495, 0.1416, 0.1647]], "relaxed_in": "r²SCAN", "starting_structure": "a guess, made by putting other elements into another crystal's structure, and relaxing or resizing it with learned potentials"}, "ground_state": {"method": "r²SCAN", "program": "dft", "energy_above_hull_meV_per_atom": 8, "magnetic_order": "ferromagnetic", "kind_of_order_is_decided_in_this_method": false}, "notes_on_the_results": {"notes": ["At Eu the calculation gives a quadrupole coupling eQVzz of +11.36 mm/s, from Vzz = +9.04 at 75° to its shortest bond (to O) and η = 0.31, with Vzz in 10²¹ V/m².", "No quadrupole coupling is given as a value, since the f shell isn't half full, and this calculation can't be relied on for which of its orbitals are filled.", "No hyperfine field is given, since in our tests at Eu and Gd its contact part was 3 to 8 times the whole measured field.", "The remaining notes are on the crystal's structure and ground state.", "Its Eu has a moment of about 6 μB, which marks it as trivalent, or nearly so. The real trivalent ion has no moment in its ground state, since its orbital moment, which is left out here, cancels its spin. r²SCAN also puts its one empty majority-spin 4f level at or just above the Fermi level, which closes any real gap or makes it far too narrow.", "The magnetic order is undecided, since the lowest states are too close to rank with confidence.", "The gap depends on the order: in r²SCAN and on the same k-points, another state, with opposed spins and no net moment, has a gap that is 0.06 eV wider."]}, "run_times": {"this_property": ["r²SCAN single point with electric field gradients (32 atoms, 96 k-points, spin-polarised): 2.8 min on 16 vCPUs (Intel Xeon)."]}}